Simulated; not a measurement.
{"material": "amorphous SiO₂/largely crystalline HfO₂ with an oxide layer of 50% Mg and 50% W, at 3.6×10¹⁴ cations/cm²", "family": "thinner and thicker dipole layers between amorphous silica and largely crystalline hafnia", "design": {"dopant": "Mg", "codopant": "W", "share": 50, "cations": 4}, "added_cations_1e14_per_cm2": {"Mg": 1.81, "W": 1.81}, "method": "Learned potentials made this structure. NEP89 quenched the two films, and PET-MAD relaxed them, and then, with every mass set to 25 u, melted the middle of the stack at 5000 K, held it at 3200 K for 4.5 ps, cooled it to 1400 K in 9 ps and then to 100 K, and relaxed it. r²SCAN at 500 eV (PAW, Γ point, dipole correction) then relaxed it for up to 12 steps, towards 0.12 eV/Å. Atoms tagged 0 stayed where the potentials put them, and those tagged 2 moved as one body. The undoped stacks' and crystalline oxides' values were calculated beforehand in the DFT code, with the same PAW files. A threshold shift is the vacuum step of a blank, which is the same stack with a layer of HfO₂, less this stack's. The blank's layer has as many cations as this one. What HSE06 adds to the blank is taken from a blank with eight. No cell was tested for whether bonds still join the silica to the hafnia.", "check_against_measurements": "At this dose the method failed its check. With La, Al and Y, mean shifts from the blank were 0.165 V off, where predicting no shift gives 0.166, though the three came out in the measured order. From the stack with no layer, which wasn't the check's zero, they were 0.05 V off. The measured values were interpolated or scaled from other doses, and the other elements and quantities are unchecked at this one. Measured with Mg alone, in other stacks: −0.2 V (Ritzenthaler et al., ICICDT 2015) and −0.5 V (Sato et al., VLSI Symposium 2008), both at unknown doses. No measured shift was compared for W.", "limits": "There is no silicon channel, gate metal or fixed charge, and the layer was put at the interface by hand. The potentials have no explicit long-range electrostatics. PET-MAD's energies favour large dipoles more than r²SCAN's do, so it probably exaggerates differences between layers. The slab's free faces can set its gap. The melt's height is fixed by an assumed volume for each oxide, which the added thickness mostly repeats.", "note": "This is one small glass. Its step scatters from glass to glass by 0.6 to 1.2 V, depending on the layer, so only the mean of many is a prediction. A state's shares are as the DFT code divides it among the atoms, and another division would give other shares.", "zero_of_the_shifts": "The blank only adds HfO₂ to HfO₂, which should shift nothing, yet its vacuum step lies 0.21 ± 0.05 V from that of the stack with no layer, for an unknown cause. So the zero of these shifts is unsure by about that much, and those from the blank were mostly more negative than the measured ones.", "threshold_shift_of_all_cells_V": {"mean": -0.209, "standard_error": 0.069, "cells": 128, "mean_from_the_stack_with_no_layer": 0.004}, "r2SCAN": {"vacuum_step_hafnia_less_silica_eV": -0.177, "slab_gap_eV": 2.5, "highest_filled_state_shares": {"O": 0.94, "Si": 0.0, "Hf": 0.06, "Mg": 0.0, "W": 0.0}, "lowest_empty_state_shares": {"O": 0.39, "Si": 0.02, "Hf": 0.02, "Mg": 0.0, "W": 0.56}, "threshold_shift_V": -1.012, "largest_force_left_eV_per_angstrom": 0.108, "dopants": {"Mg": {"effective_coordination_number": 3.88, "oxygen_bond_angstrom": 2.015, "share_of_its_oxygens_on_Si": 0.67, "share_of_its_oxygens_on_Hf": 0.5}, "W": {"effective_coordination_number": 4.64, "oxygen_bond_angstrom": 1.843, "share_of_its_oxygens_on_Si": 0.4, "share_of_its_oxygens_on_Hf": 0.5}}, "Si_O_Si_bridges": 41, "oxygens_on_one_Si": 14, "O_O_bonds": 0}, "structure_from_the_learned_potentials": {"cell_angstrom": [10.5, 10.5, 28.0], "elements": "O O Si O O O O O O O Si O O O Si Si O O Si Si O O Si Si O O Si O Si Si O Si Si Si Si Si O Si Si O Si O Si O O O O O Si O O O O O O Si O O O O O O O Si O O Si O O O O O O Hf Hf Hf O O O Hf O O O O O Hf O O O Hf Hf Hf O O O Hf O O O O O Hf O O O O O O O Hf O O O O Hf O Hf O O Hf Hf O O O Hf O O O O O Hf O Hf Hf Hf Hf O Hf O O O Hf O Hf O O O O Mg W W O O O Mg O", "tags": "101000101101001011110110100000111000111111111010111100001000001000010111221122212111221111121222212112122121221211111212211122222221111211122221111111111111", "positions_angstrom": [[8.362, 8.931, 9.956], [10.096, 2.97, 6.096], [0.606, 0.699, 13.698], [10.276, 7.886, 8.219], [8.275, 9.634, 7.576], [0.673, 5.413, 7.338], [7.218, 2.535, 9.205], [6.567, 9.819, 5.431], [1.057, 4.87, 12.043], [2.109, 0.471, 19.096], [7.968, 6.648, 6.445], [4.884, 0.142, 12.8], [10.433, 0.871, 7.64], [6.603, 4.826, 8.437], [2.711, 6.209, 15.764], [10.237, 1.318, 6.086], [2.774, 4.134, 10.126], [6.737, 8.864, 13.866], [6.022, 9.49, 12.578], [3.657, 8.02, 11.088], [8.426, 7.992, 5.589], [7.719, 5.597, 12.722], [4.512, 1.687, 12.515], [3.906, 7.888, 7.995], [2.328, 8.884, 11.605], [9.047, 0.356, 5.461], [1.273, 0.52, 8.471], [5.052, 3.951, 6.615], [8.095, 9.594, 5.963], [8.754, 8.41, 8.528], [3.205, 6.462, 11.304], [1.07, 9.85, 11.267], [3.172, 2.599, 9.79], [2.573, 0.771, 5.932], [4.541, 2.48, 7.066], [5.128, 10.182, 6.096], [1.156, 0.716, 12.158], [2.03, 5.402, 10.841], [8.677, 10.168, 10.945], [5.062, 8.351, 11.849], [6.893, 4.045, 9.812], [9.318, 7.407, 15.076], [10.068, 6.101, 15.661], [3.694, 1.84, 11.121], [10.233, 5.043, 14.443], [2.347, 10.496, 7.367], [7.29, 10.245, 11.772], [4.578, 6.407, 7.846], [8.806, 2.652, 9.604], [1.111, 6.229, 9.769], [5.943, 2.427, 12.456], [9.142, 1.169, 10.291], [7.896, 7.128, 8.014], [5.435, 1.147, 6.778], [3.135, 2.264, 6.27], [9.962, 4.317, 7.058], [10.008, 9.492, 11.664], [4.354, 2.448, 8.673], [2.32, 7.533, 7.756], [6.473, 6.124, 6.088], [8.878, 5.3, 6.335], [1.109, 0.936, 5.251], [3.978, 8.391, 9.534], [0.96, 6.769, 8.231], [9.624, 3.639, 8.505], [4.681, 8.892, 6.981], [5.628, 5.337, 7.238], [1.841, 1.867, 9.196], [3.78, 10.468, 5.172], [1.722, 10.236, 14.383], [7.216, 0.783, 18.26], [1.04, 9.974, 9.656], [5.817, 5.693, 20.817], [7.072, 2.191, 22.399], [0.642, 5.805, 18.638], [5.768, 2.473, 18.655], [8.54, 5.695, 21.004], [5.818, 2.191, 20.817], [5.78, 0.442, 22.774], [8.01, 5.699, 18.683], [5.778, 7.448, 22.773], [5.573, 2.375, 16.576], [1.144, 6.309, 16.304], [1.584, 4.064, 18.598], [0.525, 3.943, 22.765], [9.656, 7.443, 21.292], [4.114, 0.232, 15.402], [9.55, 7.162, 19.191], [4.659, 0.728, 18.593], [8.245, 9.102, 15.25], [8.943, 2.261, 18.618], [7.074, 9.19, 22.399], [4.105, 8.992, 17.097], [3.292, 2.194, 21.013], [5.82, 9.188, 20.815], [9.654, 3.943, 21.291], [0.526, 0.442, 22.766], [4.328, 7.713, 19.244], [8.542, 9.192, 21.005], [2.842, 2.48, 16.727], [7.336, 0.583, 15.444], [4.404, 7.446, 21.303], [9.505, 0.415, 19.238], [8.221, 7.441, 22.822], [2.966, 3.943, 22.825], [8.042, 3.227, 13.714], [5.778, 3.945, 22.774], [2.909, 7.691, 14.949], [8.219, 3.943, 22.817], [1.817, 9.192, 22.399], [4.238, 3.58, 19.145], [0.524, 7.443, 22.766], [9.451, 5.621, 17.105], [6.521, 5.668, 17.395], [5.457, 7.296, 17.677], [9.339, 2.409, 16.728], [2.57, 2.381, 18.706], [0.568, 5.687, 20.809], [6.657, 8.884, 16.764], [1.818, 5.691, 22.397], [7.073, 5.693, 22.398], [9.631, 4.155, 19.23], [1.728, 7.428, 18.787], [0.372, 2.227, 14.163], [9.655, 0.444, 21.293], [3.29, 9.196, 21.013], [2.965, 0.444, 22.828], [3.29, 5.695, 21.011], [0.564, 2.191, 20.811], [8.221, 0.442, 22.82], [4.406, 0.444, 21.304], [1.674, 9.518, 16.909], [8.22, 9.35, 18.61], [2.728, 9.074, 18.822], [5.64, 0.183, 16.79], [4.406, 3.946, 21.302], [8.456, 3.921, 10.675], [8.781, 1.868, 14.978], [7.128, 7.596, 18.925], [0.567, 9.188, 20.811], [8.538, 2.192, 21.005], [1.819, 2.193, 22.397], [2.964, 7.443, 22.826], [4.084, 3.22, 15.454], [5.508, 4.507, 14.178], [5.971, 4.49, 11.048], [9.193, 9.364, 16.981], [2.78, 4.828, 14.888], [1.316, 3.981, 13.865], [6.651, 4.17, 12.892], [2.834, 9.429, 15.616], [3.897, 6.16, 16.806], [3.624, 2.362, 13.721], [9.63, 0.093, 14.196], [9.589, 5.088, 12.534], [7.374, 3.567, 18.793]]}, "structure_after_r2SCAN": {"cell_angstrom": [10.5, 10.5, 28.0], "elements": "O O Si O O O O O O O Si O O O Si Si O O Si Si O O Si Si O O Si O Si Si O Si Si Si Si Si O Si Si O Si O Si O O O O O Si O O O O O O Si O O O O O O O Si O O Si O O O O O O Hf Hf Hf O O O Hf O O O O O Hf O O O Hf Hf Hf O O O Hf O O O O O Hf O O O O O O O Hf O O O O Hf O Hf O O Hf Hf O O O Hf O O O O O Hf O Hf Hf Hf Hf O Hf O O O Hf O Hf O O O O Mg W W O O O Mg O", "tags": "101000101101001011110110100000111000111111111010111100001000001000010111221122212111221111121222212112122121221211111212211122222221111211122221111111111111", "positions_angstrom": [[8.435, 8.939, 9.97], [10.096, 2.97, 6.096], [0.938, 1.12, 13.529], [10.276, 7.886, 8.219], [8.275, 9.634, 7.576], [0.673, 5.413, 7.338], [7.181, 2.492, 9.107], [6.567, 9.819, 5.431], [1.194, 5.046, 12.053], [2.572, 1.174, 18.902], [7.968, 6.648, 6.445], [4.982, 0.384, 12.836], [10.433, 0.871, 7.64], [6.603, 4.826, 8.437], [3.184, 6.825, 15.591], [10.237, 1.318, 6.086], [2.795, 4.193, 10.079], [6.878, 9.183, 13.905], [6.088, 9.691, 12.605], [3.72, 8.141, 11.092], [8.426, 7.992, 5.589], [7.928, 5.886, 12.368], [4.728, 1.963, 12.519], [3.906, 7.888, 7.995], [2.364, 8.973, 11.593], [9.047, 0.356, 5.461], [1.273, 0.52, 8.471], [5.052, 3.951, 6.615], [8.095, 9.594, 5.963], [8.754, 8.41, 8.528], [3.309, 6.562, 11.255], [1.097, 9.927, 11.241], [3.198, 2.643, 9.807], [2.573, 0.771, 5.932], [4.541, 2.48, 7.066], [5.128, 10.182, 6.096], [1.256, 0.885, 11.953], [2.126, 5.498, 10.813], [8.72, 10.217, 10.921], [5.089, 8.557, 11.888], [6.839, 3.987, 9.764], [9.727, 7.935, 14.849], [10.51, 6.701, 15.542], [3.888, 2.021, 11.126], [10.622, 5.48, 14.488], [2.347, 10.496, 7.367], [7.313, 10.363, 11.685], [4.578, 6.407, 7.846], [8.763, 2.638, 9.551], [1.152, 6.274, 9.763], [6.225, 2.604, 12.521], [9.175, 1.193, 10.222], [7.896, 7.128, 8.014], [5.435, 1.147, 6.778], [3.135, 2.264, 6.27], [9.962, 4.317, 7.058], [10.045, 9.611, 11.701], [4.354, 2.448, 8.673], [2.32, 7.533, 7.756], [6.473, 6.124, 6.088], [8.878, 5.3, 6.335], [1.109, 0.936, 5.251], [4.02, 8.45, 9.514], [0.96, 6.769, 8.231], [9.624, 3.639, 8.505], [4.681, 8.892, 6.981], [5.628, 5.337, 7.238], [1.887, 1.839, 9.238], [3.78, 10.468, 5.172], [2.186, 10.857, 14.215], [7.715, 1.459, 18.059], [1.017, 9.949, 9.624], [6.406, 6.406, 20.629], [7.66, 2.904, 22.21], [1.149, 6.52, 18.454], [6.272, 3.151, 18.472], [9.129, 6.408, 20.816], [6.406, 2.905, 20.628], [6.368, 1.156, 22.585], [8.484, 6.376, 18.562], [6.367, 8.161, 22.585], [6.009, 2.994, 16.422], [1.603, 6.947, 16.117], [2.113, 4.805, 18.448], [1.114, 4.657, 22.577], [10.245, 8.157, 21.104], [4.523, 0.999, 15.369], [10.058, 7.917, 19.019], [5.166, 1.377, 18.536], [8.591, 9.606, 15.107], [9.429, 2.937, 18.437], [7.663, 9.903, 22.21], [4.584, 9.648, 16.922], [3.881, 2.908, 20.825], [6.409, 9.902, 20.627], [10.243, 4.657, 21.102], [1.114, 1.156, 22.578], [4.838, 8.413, 19.072], [9.13, 9.906, 20.817], [3.205, 3.131, 16.632], [7.722, 1.108, 15.248], [4.993, 8.159, 21.115], [10.007, 1.097, 19.04], [8.81, 8.155, 22.634], [3.555, 4.657, 22.637], [8.484, 3.671, 13.461], [6.367, 4.659, 22.586], [3.376, 8.32, 14.792], [8.808, 4.657, 22.629], [2.405, 9.906, 22.21], [4.769, 4.281, 18.963], [1.113, 8.157, 22.578], [9.913, 6.336, 17.009], [7.015, 6.315, 17.257], [5.924, 7.928, 17.511], [9.764, 2.995, 16.523], [3.041, 3.096, 18.634], [1.156, 6.401, 20.621], [7.111, 9.507, 16.663], [2.407, 6.404, 22.209], [7.662, 6.407, 22.21], [10.152, 4.825, 19.043], [2.229, 8.143, 18.593], [0.708, 2.667, 13.926], [10.244, 1.158, 21.104], [3.878, 9.909, 20.825], [3.554, 1.157, 22.64], [3.879, 6.408, 20.823], [1.153, 2.905, 20.623], [8.81, 1.155, 22.632], [4.994, 1.158, 21.116], [2.148, 10.16, 16.729], [8.762, 9.954, 18.463], [3.218, 9.787, 18.681], [6.11, 0.807, 16.697], [4.995, 4.659, 21.113], [8.339, 3.877, 10.61], [9.192, 2.364, 14.819], [7.615, 8.248, 18.782], [1.155, 9.902, 20.623], [9.126, 2.906, 20.816], [2.407, 2.906, 22.209], [3.553, 8.157, 22.638], [4.458, 3.68, 15.308], [5.889, 4.876, 14.0], [5.941, 4.558, 10.972], [9.628, 9.907, 16.764], [3.225, 5.402, 14.763], [1.712, 4.412, 13.879], [6.927, 4.437, 12.667], [3.32, 10.079, 15.462], [4.36, 6.82, 16.645], [3.837, 2.833, 13.595], [9.992, 0.531, 14.092], [9.793, 5.293, 12.728], [7.874, 4.245, 18.633]]}, "run_times": ["melt and quench of 2 cells with the learned potential PET-MAD, 64 runs (156 atoms): 2,168 to 6,032 s each on 4 vCPUs (AMD EPYC, Intel Xeon).", "r²SCAN relaxation, 128 runs (156 atoms): 76 to 901 s each on 16 vCPUs (AMD EPYC, Intel Xeon).", "HSE06 single point, 4 runs (156 atoms): 387 to 695 s each on 16 vCPUs (AMD EPYC)."]}